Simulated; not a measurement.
{"formula": "SiSeS", "space_group": "Ima2", "property": "surface energy and band edges", "of": {"face": "(0 1 2)", "terminations": ["S, with S (out of SeS) at 1.46 Å and Si2Se at 1.62 Å beneath it as cut", "Se (out of SeS), with Si2Se at 1.74 Å beneath it as cut"]}, "method": {"name": "r²SCAN+rVV10 on a slab", "program": "dft"}, "notes": ["The cut isn't flat, but goes round some atoms.", "The cut breaks no bond between nearest neighbours.", "The slab's two sides differ, so its energy and stress are their means, and any pair of numbers is in the order of the terminations.", "The slab is bare and stoichiometric. A learned potential (PET-OMat) chose its cut.", "The remaining notes are on the crystal's structure and ground state.", "The gap in r²SCAN+rVV10 is typically 20 to 30% too narrow, by our tests."], "caution": "Some of these results are doubtful; see the notes after them.", "structure": {"cell": {"a": 5.672, "b": 5.731, "c": 9.7}, "sites": [["Si", "4a", 0, 0, 0], ["Se", "4b", 0.25, 0.2289, 0.1238], ["S", "4b", 0.25, 0.6974, 0.383]], "relaxed_in": "r²SCAN+rVV10", "starting_structure": "a calculated one from the Open Quantum Materials Database", "slab": {"atoms": 54, "thickness_A": 16.7, "surface_cell": {"a": 5.67, "b": 15.02, "gamma": 90.0}}}, "values": {"mean_surface_energy_J_per_m2": null, "ionisation_energy_eV": null, "electron_affinity_eV": null}, "ground_state": {"method": "r²SCAN+rVV10", "program": "dft", "energy_above_hull_meV_per_atom": 15, "magnetic_order": "none"}, "notes_on_the_results": {"notes": ["As cut, the slab has an electric field inside, from a polar cut or from charge that passes between its sides, and it wasn't relaxed. Another termination of this face needn't have one. Such a field tilts a slab's levels, and makes its energy depend on its thickness. So its figures are unreliable, and none is given as a value."], "on_the_method": {"known_error": "None applies, since it gives no value."}}, "run_times": {"this_property": ["The learned potential PET-OMat, first guess at the structure, which DFT may not use (6 atoms): 9 s on 4 vCPUs (AMD EPYC).", "The learned potential PET-OMat, screening and relaxations of candidate slabs, 5 runs (at most 128 atoms): from 35 s (1 face) to 4.9 min (14 faces) on 16 vCPUs, summing to 9.2 min.", "r²SCAN+rVV10 single point, 6 runs (cell with vacuum): from 14 s (30 atoms, 12 k-points) to 37 s (54 atoms, 8 k-points) on 16 vCPUs (AMD EPYC), summing to 2.1 min.", "r²SCAN+rVV10 single point, 6 runs: from 9 s (6 atoms, 80 k-points) to 30 s (30 atoms, 6 k-points, cell with vacuum) on 4 vCPUs (AMD EPYC), summing to 80 s.", "r²SCAN+rVV10 relaxation in a fixed cell, 2 runs (6 k-points, cell with vacuum): 21 s (42 atoms, 4 steps) and 23 s (30 atoms, 6 steps) on 16 vCPUs (AMD EPYC).", "r²SCAN+rVV10 single point with band energies (42 atoms, 12 k-points, bands at 18 k-points, cell with vacuum): 56 s on 16 vCPUs (AMD EPYC).", "r²SCAN+rVV10 single point with band energies, 2 runs (6 atoms, bands at 1 k-point): 6 s (4×4×4 k-mesh) and 6 s (48 k-points) on 4 vCPUs (AMD EPYC).", "HSE06 single point with band energies (6 atoms, 4×4×4 k-mesh, bands at 1 k-point): 13 s on 16 vCPUs (AMD EPYC).", "HSE06 single point (30 atoms, 6 k-points, cell with vacuum): 58 s on 16 vCPUs (AMD EPYC).", "Together these used 3.9 vCPU-hours.", "These runs were for 5 cuts of its faces together."]}}